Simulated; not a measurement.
{"subject": "Diffusion of one S adatom on Au(111)", "series": ["Adatoms on Au(111), in which the adatom changes", "S adatoms on metals' close-packed faces, in which the substrate's metal changes"], "substrate": "The cell has Au₆₄ and one adatom, in 11.60 × 11.60 Å at 60°, and is 22.6 Å high. It was cut from the fcc crystal (a = 4.101 Å in r²SCAN+rVV10), with close-packed rows along x, and its lowest 32 atoms are held. The clean slab was relaxed in each semilocal method, also from one random shake, which found nothing lower by over 0.02 eV. No other reconstruction was tried, whatever the real face does.", "method": {"r²SCAN+rVV10": "Plane-wave PAW in the DFT code, with a cutoff of 450 eV (the middle of a smooth one), 3 × 3 k-points centred on Γ, Gaussian smearing of 0.15 eV extrapolated to zero, and a dipole correction. Sites and saddles were run without spin, unless a test of each found a lower magnetic state. Each site and saddle is converged to 0.03 eV/Å on DFT's own forces, and each saddle's DFT curvature along its path is negative or nearly zero, unless a doubt says otherwise. Forces had an SCF tolerance of 1e-6 eV an atom, which is looser than the default. Each energy had the default, and the program's search for lower electronic states.", "PBEsol": "Converged in the same way at its own lattice constant (-0.4%), with a cutoff of 420 eV. Its points began at r²SCAN+rVV10's, and it had no search of its own for other sites or paths.", "RPBE": "Converged in the same way at its own lattice constant (+2.4%), with a cutoff of 420 eV. Its points began at r²SCAN+rVV10's, and it had no search of its own for other sites or paths.", "search": "The learned potential PET-MAD-S v1.6.0, corrected to this case's 11 r²SCAN+rVV10 points, proposed the structures. From 6 unlike places it found 2 sites and traced 2 paths between sites. Exchange with the surface's atoms isn't covered. Every energy here is DFT's, but which sites a saddle joins, and the stability of each point in other directions, rest on that corrected potential.", "left_out": "The energies have no zero-point or thermal part, and no spin–orbit coupling. The cell is neutral, and the surface has no defects but those named."}, "known_errors": ["Against 87 measured barriers on flat faces, mostly of metals, r²SCAN+rVV10's median error is 26% (0.08 eV), more often too high than too low, which misses our mark of 20%. Between cases that share an adatom or a substrate and differ by over 0.1 eV, it has the right order in 169 of 186 pairs, with a mean error of 47% of the mean difference. The measurements have errors too, and those of different laboratories sometimes differ severalfold. On the 67 that all three have, the median errors are 25% in r²SCAN+rVV10, 26% in PBEsol and 19% in RPBE.", "Against 26 measured adsorption energies of metal atoms, nearly all on metals, r²SCAN+rVV10's median error is 26% (0.53 eV; always guessing the measured median gives 15%), and it binds too strongly in 21. That misses our mark of 10%.", "A harder search from other starts, begun on another potential, was made for 24 random cases of this sort. It changed none of 31 barriers by over 0.03 eV, and 2 more had a value in only one of the searches. Rearranged structures are only met by chance, and it met one over 0.1 eV below the usual search's lowest in 1 of those cases. In one its lowest site was 1.6 eV (20%) higher.", "In 15 random cases on flat metals, two more layers with a finer k-mesh and more vacuum changed barriers by a mean of 0.01 eV (2% of their mean size) and at most 0.03 eV, and adsorption energies by a mean of 0.04 eV (1% or less of their mean size) and at most 0.14 eV. In 1 case the larger cell gave no barrier. In one more the two cells' lowest sites were unlike structures, 2.8 eV apart.", "In 11 random cases on flat metals, a wider cell changed barriers by a mean of 0.01 eV (3% of their mean size) and at most 0.07 eV, and adsorption energies by a mean of 0.04 eV (1% of their mean size) and at most 0.11 eV. In one more the two cells' lowest sites were unlike structures, 1.1 eV apart."], "meanings": "An adsorption energy is from the clean slab and the free atom, and is negative where the atom binds. A barrier for hopping is the highest saddle on the lowest route that was found from the adatom's lowest site to a copy of it, less that site's energy. A structure counts as rearranged, and not as a site, if an atom of the slab has left its place, or if the adatom lies over 2 Å below where it would touch the slab from above (by covalent radii).", "energies_eV": {"barrier for hopping, in the easiest direction": {"r²SCAN+rVV10": 0.474, "PBEsol": 0.48, "RPBE": 0.451}, "adsorption energy": {"r²SCAN+rVV10": -3.891, "PBEsol": -4.199, "RPBE": -3.3}}, "agreement_between_methods": ["The barrier for hopping spans 0.029 eV among these 3 methods, or 6% of their mean size.", "The adsorption energy spans 0.899 eV among these 3 methods, or 24% of their mean size.", "They agree on the sign of each energy that more than one of them gives."], "rates_per_second": {"about": "At 25, 100, 250 and 400 °C, for crossing one copy of that saddle from the site that its barrier counts from, by transition-state theory with no tunnelling or recrossing. Every method takes r²SCAN+rVV10's prefactors, which treat the adatom alone, on a held slab, as a quantum harmonic oscillator. The prefactors haven't been checked against measurements, and an error of 0.1 eV in a barrier changes a rate 49-fold at 25 °C and 5.6-fold at 400 °C.", "hopping, in the easiest direction": {"prefactor": "6.0e12, 5.9e12, 5.9e12, 5.8e12 (from vibrations of 6.8, 6.8 and 8.2 THz at the site, and 7.8 and 8.5 THz across the saddle)", "r²SCAN+rVV10": "5.8e4, 2.3e6, 1.6e8, 1.6e9", "PBEsol": "4.6e4, 1.9e6, 1.4e8, 1.5e9", "RPBE": "1.4e5, 4.8e6, 2.6e8, 2.5e9", "fastest_over_slowest": "3.1, 2.5, 1.9, 1.6"}}, "routes_in_r²SCAN+rVV10": {"barrier for hopping, in the easiest direction": "Routes of this height span the whole plane. On the corrected potential one of them has 2 moves, of 1.7 and 1.7 Å, and advances by (-1.4, 2.5) Å."}, "sites_and_saddles_in_r²SCAN+rVV10": {"lowest site": {"place": "an fcc hollow (above no atom of the second layer)", "nearest_neighbours_A": "3 Au at 2.38", "height_over_the_clean_slab's_outermost_atom_A": 1.53, "most_displaced_atom_of_the_slab": "Au, by 0.21 Å", "adatom's_Bader_charge_e": -0.31, "adatom's_Hirshfeld_moment_muB": 0.0, "change_in_the_work_function_eV": 0.11, "atoms_around_the_adatom_A": "S 0.00 0.00 0.00; Au 1.62 -0.94 -1.47; Au -1.62 -0.94 -1.47; Au 0.00 1.88 -1.47; Au 2.95 1.70 -1.59; Au 0.00 -3.41 -1.59; Au -2.95 1.70 -1.59"}, "saddle of the hop": {"energy_over_the_lowest_site_eV": 0.474, "place": "a bridge", "nearest_neighbours_A": "2 Au at 2.35", "height_over_the_clean_slab's_outermost_atom_A": 1.64, "most_displaced_atom_of_the_slab": "Au, by 0.24 Å", "adatom's_Bader_charge_e": -0.34, "adatom's_Hirshfeld_moment_muB": 0.0, "change_in_the_work_function_eV": 0.14, "adatom's_rough_share_of_the_motion_along_the_path": 0.87, "atoms_around_the_adatom_A": "S 0.00 0.00 0.00; Au -1.68 0.06 -1.63; Au 1.68 0.06 -1.63; Au 0.00 -2.39 -1.57; Au 0.00 2.63 -1.60; Au 0.00 -0.71 -3.99"}, "other site 1": {"energy_over_the_lowest_site_eV": 0.258, "place": "an hcp hollow (above an atom of the second layer)", "nearest_neighbours_A": "3 Au at 2.40", "height_over_the_clean_slab's_outermost_atom_A": 1.64, "most_displaced_atom_of_the_slab": "Au, by 0.18 Å", "adatom's_Bader_charge_e": -0.31, "adatom's_Hirshfeld_moment_muB": 0.0, "change_in_the_work_function_eV": 0.13, "atoms_around_the_adatom_A": "S 0.00 0.00 0.00; Au -1.58 0.91 -1.55; Au 1.58 0.91 -1.55; Au 0.00 -1.83 -1.55; Au 0.00 3.42 -1.66; Au 2.96 -1.71 -1.66; Au -2.96 -1.71 -1.66; Au 0.00 0.00 -3.97"}}, "clean_surface": {"work_function_eV": {"r²SCAN+rVV10": 5.18, "PBEsol": 5.23, "RPBE": 4.95}, "top_layer's_d_band_centre_from_the_Fermi_level_eV": {"r²SCAN+rVV10": {"Au": -3.71}}}, "free_atom": {"moment_muB": {"r²SCAN+rVV10": 2.0, "PBEsol": 2.0, "RPBE": 2.0}}, "run_times": ["r²SCAN+rVV10 relaxation of a bulk metal in the DFT code (1 atoms): 8 s on 8 vCPUs (AMD EPYC).", "r²SCAN+rVV10 relaxation of a clean slab (64 atoms): 400 s on 16 vCPUs (AMD EPYC).", "search for sites and paths on the learned potential PET-MAD-S v1.6.0 (65 atoms): 106 s on 8 vCPUs (AMD EPYC).", "r²SCAN+rVV10 single points that steer the search in the DFT code, 2 runs (65 atoms): 12 to 17 s each on one H100.", "search for sites and paths on the learned potential PET-MAD-S v1.6.0, corrected to the DFT points so far, 2 runs (65 atoms): 143 to 168 s each on 8 vCPUs (AMD EPYC, Intel Xeon).", "r²SCAN+rVV10 points that settle a minimum, and its search for lower states, in the DFT code, 2 runs (65 atoms): 36 to 47 s each on one H100.", "r²SCAN+rVV10 points that settle a saddle, and its search for lower states, in the DFT code (65 atoms): 56 s on one H100.", "r²SCAN+rVV10 single point of a clean slab, with the search for lower states, in the DFT code (64 atoms): 299 s on 16 vCPUs (AMD EPYC).", "r²SCAN+rVV10 states of a free atom in the DFT code (1 atoms): 236 s on 8 vCPUs (AMD EPYC).", "r²SCAN+rVV10 single points for the adatom's vibrations in the DFT code, 2 runs (65 atoms): 23 to 26 s each on one H100.", "PBEsol relaxation of a bulk metal in the DFT code (1 atoms): 7 s on 8 vCPUs (AMD EPYC).", "PBEsol relaxation of a clean slab, 2 runs (64 atoms): 18 to 185 s each on 16 vCPUs (AMD EPYC).", "PBEsol single point of a clean slab, with the search for lower states, in the DFT code (64 atoms): 193 s on 16 vCPUs (AMD EPYC).", "PBEsol states of a free atom in the DFT code (1 atoms): 37 s on 8 vCPUs (AMD EPYC).", "PBEsol points that settle a minimum, and its search for lower states, in the DFT code, 2 runs (65 atoms): 27 to 33 s each on one H100.", "PBEsol points that settle a saddle, and its search for lower states, in the DFT code (65 atoms): 33 s on one H100.", "RPBE relaxation of a bulk metal in the DFT code (1 atoms): 7 s on 8 vCPUs (AMD EPYC).", "RPBE relaxation of a clean slab, 2 runs (64 atoms): 19 to 195 s each on 16 vCPUs (AMD EPYC).", "RPBE single point of a clean slab, with the search for lower states, in the DFT code (64 atoms): 187 s on 16 vCPUs (AMD EPYC).", "RPBE states of a free atom in the DFT code (1 atoms): 31 s on 8 vCPUs (AMD EPYC).", "RPBE points that settle a minimum, and its search for lower states, in the DFT code, 2 runs (65 atoms): 25 to 28 s each on one H100.", "RPBE points that settle a saddle, and its search for lower states, in the DFT code (65 atoms): 31 s on one H100."]}